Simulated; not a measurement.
{"formula": "BaZn2Si2O7", "space_group": "Cmcm", "property": "point defect", "of": {"defect": "La on Ba's site"}, "method": {"name": "r²SCAN supercell at one k-point, searched from several starting structures in PBEsol, relaxed in VASP, given its energies by single points in our DFT code, corrected for its size, and set against HSE06's band edges", "program": "VASP 6.6.1 for the supercells' structures, with our DFT code for their energies, our DFT code for the band edges and the permittivity, and pydefect 0.10.1 for the correction", "known_error": "Twenty donors' levels were 0.15 eV from measured ones on average, but the seven deeper than 0.1 eV were 0.4 off and the worst 1.4; formation energies were 0.5 eV off for Schottky and Frenkel pairs, nearly all in halides, and a like calculation of neutral oxygen vacancies was 0.8 eV off. All those tests but the oxygen vacancies' had VASP's energies for the supercells, and not our DFT code's. The cells weren't relaxed again in our DFT code, which would usually change the energies only slightly."}, "notes": ["Charges from +1 to −1 were calculated, in a supercell of 72 atoms whose images lie 10.1 Å apart. There, at one mean-value k-point, away from Γ, VASP relaxed nine defect structures with PBEsol, and then, with r²SCAN, the best at each charge that the defect held. A relaxation stops, often at its first step in the second functional, once it is predicted to gain under 4 meV more in the first or 8 meV in the second, and that gain is counted. One that runs out of steps may have up to 50 meV left. The size correction (after Kumagai and Oba) uses a static permittivity of 8.1 to 10.4 by axis.", "The remaining notes are on the crystal's structure and ground state.", "The gap in r²SCAN is typically 20 to 30% too narrow, by our tests."], "caution": "Some of these results are doubtful; see the notes after them.", "values": {"host_band_gap_eV": 5.27, "stable_charges": [1, 0], "further_charges_may_be_stable": true, "transition_levels": [{"charges": "+1/0", "above_valence_band_eV": null, "below_conduction_band_eV": null}], "formation_energy_with_fermi_level_at_valence_band_top_eV": {"+1": -2.6, "0": null}, "formation_energy_with_fermi_level_in_mid_gap_eV": 0.03, "growth_for_these_energies": {"favours_the_defect": "most", "chemical_potentials_from_elements_at_0_K_eV": {"La": -5.05, "Ba": -3.88}, "in_equilibrium_with": ["elemental Zn", "solid Zn₂SiO₄ from the Materials Project", "solid BaZnSi₃O₈ (structure by analogy)", "solid La₂Si₂O₇ from the Materials Project"]}, "unpaired_electrons": {"+1": 0, "0": 1}}, "structure": {"cell": {"a": 12.96, "b": 7.838, "c": 6.625}, "sites": [["Ba", "4c", 0, 0.2335, 0.25], ["Zn", "8e", 0.2747, 0, 0], ["Si", "8g", 0.1187, 0.7962, 0.25], ["O", "4c", 0, 0.881, 0.25], ["O", "8g", 0.1929, 0.9663, 0.25], ["O", "16h", 0.1317, 0.3104, 0.5445]], "relaxed_in": "r²SCAN", "starting_structure": "a calculated one from the Materials Project"}, "ground_state": {"method": "r²SCAN", "program": "our DFT code", "energy_above_hull_meV_per_atom": 0, "magnetic_order": "none"}, "notes_on_the_results": {"notes": ["Aligned by the mean electrostatic potential, HSE06's valence-band top lies 0.90 eV below r²SCAN's, and its conduction-band bottom 0.37 eV above r²SCAN's, whose gap is 4.00 eV with the supercell's settings. Unless it is said below, a deep level stays put while those edges move, so its depth changes by that edge's shift.", "The formation energies and levels are from single points in our DFT code with r²SCAN, at the same k-point, on the structures that VASP relaxed: the perfect cell's and the defect's at charges of +1, 0 and −1, and also as the trapped electron distorts it. The elements' energies are our DFT code's too, as the chemical potentials are. The structures, the spins, the orbitals that decide which states count and the relaxation that follows a capture are VASP's. So are r²SCAN's own gap and band edges above.", "It isn't known whether the defect can turn negative.", "At a charge of +1, it has 5 O at 2.47 to 2.56 Å, where Ba had 5 O at 2.66 to 2.76 Å. At a charge of 0 the defect has the localised electron. 100% of its orbital is on one La. The La's 9 bonds to O, of 2.47 to 3.34 Å, lengthen by between 0.08 and 0.17 Å.", "The following capture's numbers are only for information, and aren't settled, since the energy of one of its two charges isn't. At a charge of 0 the defect can capture a hole from the valence-band top, which frees 3.76 eV. The atoms then move, by 3.3 amu^½ Å in mass-weighted distance, and give 1.14 eV to phonons, so the emission peaks at 2.62 eV. Of that relaxation, 0.44 eV is the correction for the cell's size, mostly for the ions' polarisation beyond it. The motion and its forces are only those within the cell. By the forces that set off that motion, the phonons' mean energy is 61 meV, and so the Huang–Rhys factor is 19. That makes the band 0.62 eV wide at half its height in the cold, and 0.68 eV at 300 K. The two states' parabolas cross 1.5 eV up, which is the classical barrier to capture without light. Any error in HSE06's gap passes into these energies.", "Where La has a partly filled d or f shell, its levels are less sure, since r²SCAN misplaces such a shell. At a charge of −1 the extra electrons spread widely from each of the search's usual starting structures that settled in PBEsol, whose conduction band lies too low. So four distorted starting structures were relaxed again at a k-point where that band lies 0.88 eV higher. The lowest structure that kept those electrons localised was relaxed in r²SCAN at the usual k-point, and kept them there too.", "At a charge of 0 the electron settles on La, whose empty 4f levels r²SCAN puts too low, so that charge's energy and levels aren't settled.", "These numbers aren't settled, and are only for information. With the Fermi level at the valence-band top, the formation energy came out at 1.16 eV at a charge of 0. A localised carrier's energy is from an orbital of the distorted cell without it, and moves with its band edge from r²SCAN to HSE06. Counted from the valence-band top, the runs put the level (+1/0) at 3.76 eV.", "With the Fermi level at the valence-band top, the formation energy is 7.71 eV at a charge of −1. By these runs that charge is never stable, and in a larger cell the defect may not keep it.", "O₂ is taken as no richer than at 1000 K and 1 bar, and all else is at 0 K. With the Fermi level less than 2.60 eV above the valence-band top its energy is below zero, so it would form until it had pushed the Fermi level back.", "Only the nearest neighbours are listed, so longer bonds may be left out. HSE06 often makes so wide a gap too narrow, by a few tenths of an eV or, in the widest, by over 2 eV, so levels may lie further from one edge or both than is given, and one just inside the true gap may be missed. The edges' error also passes into the formation energies of charged states, and of those with a shallow or localised carrier.", "Since r²SCAN puts La's 4f levels too low, the charge of 0 may not be stable at all.", "The remaining notes are on the crystal's structure and ground state.", "The crystal's relaxation began in space group Cmc2_1 with 24 atoms in the primitive cell, and ended within 0.03 Å of the higher symmetry of space group Cmcm."]}, "run_times": {"this_property": ["Our DFT code, r²SCAN single point, 6 runs: from 12 s (24 atoms, 36 k-points) to 70 s (72 atoms, 1 k-point, charged cell) on 4 vCPUs, summing to 3.9 min.", "Our DFT code, HSE06 single point with band energies (24 atoms, 3×3×3 k-mesh, bands at 1 k-point): 62 s on 16 vCPUs (AMD EPYC).", "Our DFT code, r²SCAN single point with band energies, 2 runs (24 atoms, 64 k-points): 19 s (bands at 4 k-points) and 45 s (bands at 13 k-points) on 4 vCPUs.", "Our DFT code, r²SCAN DFPT Γ-point phonons, permittivity and Born charges with their ground state (24 atoms, 36 k-points, further k-points of its own for the field's response): 44 s on 16 vCPUs (AMD EPYC).", "pydefect, finite-size charge corrections, 16 runs: 2 to 4 s each on 4 vCPUs (AMD EPYC), summing to 47 s.", "Its runs, timed or not, include those on the perfect crystal, and any on an element, but not those behind its hull of competing phases."]}}